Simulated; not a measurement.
{"property": "capture of carriers at a defect's level", "host": "monoclinic HfO₂", "formula": "HfO2", "space_group": "P2_1/c", "defect": "an interstitial Hf", "symbol": "Hf_i", "level": "(+4/+3)", "series": ["Capture at the levels of Hf_i in monoclinic HfO₂", "Capture at the (+4/+3) level of Hf_i in monoclinic HfO₂, alone and with a neighbouring defect", "Capture at the (+4/+3) level of interstitials in monoclinic HfO₂", "Capture at the (+4/+3) level of interstitial Hf, in several hosts"], "method": "Every value is calculated by DFT, and not measured, in our plane-wave PAW DFT code. Each is under its method's name: the screened hybrid HSE06; DD-r²SCAN, which is r²SCAN with a share of 1/ε∞ = 0.22 of unscreened exact exchange; the middle-range hybrid HISS; or plain r²SCAN, whose gap is too narrow. The cell has 144 sites, on r²SCAN's lattice, with one mean-value k-point and smooth cutoffs centred on 510 eV (HSE06 and HISS) and 540 eV (DD-r²SCAN and r²SCAN). Each charge's start came from a search of many sites, shapes and spins in r²SCAN and HSE06. HSE06 relaxed those starts. To find two states that a downhill path joins, one charge's structure is then given the other charge and relaxed. Each method relaxed both states at those spins, and followed each along the line through the minima, with closed shells kept unpolarised. Lower electronic states were searched for at both minima's structures, and not at the other points. The points take a looser SCF tolerance than the default, which moved a test's energy by under 0.2 meV. Where the carrier leaves its orbital on the defect, the difference of the two curves is extended as a straight line. Levels have Kumagai and Oba's correction (Phys. Rev. B 89, 195205), and count from that method's own band edges. The ions beyond the cell are added, as a second vibration that a point charge displaces, to the relaxation energies, Huang–Rhys factors, light, barriers and cross-sections. Cross-sections follow Alkauskas, Yan and Van de Walle (Phys. Rev. B 90, 075202), on each method's anharmonic curves. All take HSE06's electron–phonon coupling with the bands within 26 meV of the edge, uncorrected for the cell's charge, and a point charge's Sommerfeld factor at HSE06's harmonic mean mass. That analysis is by our own code. There is no spin–orbit coupling, dispersion term, vibrational entropy or narrowing of the gap by vibrations.", "lab_check": {"result": "This kind missed most of the marks that were set before it was compared with measurements. Only its levels passed. The figures are HSE06's, mostly for Si, Ge and GaN, and no gate oxide or silicon nitride was checked.", "levels": "Passed in HSE06 and DD-r²SCAN, and missed in the other two. 55 of 57 were found, and missed by 0.13 eV on average (10% of the gap), and by up to 0.67. DD-r²SCAN's missed by 0.13, HISS's by 0.18 and r²SCAN's by 0.28. Differences within a host missed by 0.14 eV, which is 90% of their mean size, though those over 0.2 eV had the right sign in 93% of pairs. The only three in oxides (Ga₂O₃ and ZnO) were all about 0.4 eV too shallow (34 to 71% of their depth). HSE06's gaps of GaN and AlN are 8% too narrow, and the other hybrids' 5 to 16% too wide. Oxides' gaps may be further off.", "relaxation_energies": "Missed. 20 were too large by 0.17 eV on average (53% of the measured mean), as an offset and not a factor, and the other hybrids' were larger still. In GaN about 0.07 eV of that comes from how the measured ones are defined. Changes within a host were good to 28%, and those over 0.1 eV had the right sign in 96% of pairs. Ten phonon energies were 37% too low, largely as they leave out the ions beyond the cell.", "light": "Missed. All 16 energies were too low, by 0.45 eV on average (17%; DD-r²SCAN's missed by 12% and HISS's by 11%) and by up to 1.3 in ZnO, though changes over 0.2 eV within a host all had the right sign. Ten widths in GaN were within 11% on average, but their order was unreliable.", "cross_sections": "Missed badly. 30 of 44 got a value. The 16 that release under three times their relaxation energy were off by a median factor of 10, and by up to 10⁵. The other 14 were off by a median factor of about 6,000, and by up to 10¹⁰ or more, nearly all too low, as were all 7 at attractive centres.", "barriers": "Missed. The cross-sections' own had a value for only 11, which missed by 0.02 eV on average, or as much as their size. Of the 16 classical barriers on the curves, 8 were under 0.1 eV, and the rest were 0.12 to 2.3 eV. So a high barrier or a small cross-section here doesn't show that the real capture is slow."}, "known_error": "A random sample, of 69 levels of 25 defects, was repeated in HSE06 in a cell about twice as large, at one k-point. In gaps over 2 eV the levels moved by 0.3% of the gap on average, the relaxation energies by 1.5% of their mean and the barriers by 5% of theirs. In narrower gaps those were 1.3%, 7% and 27%, the last mostly in a few cases. Cross-sections typically moved under twofold, but at worst by over 10⁵ (in Ge). By the later, fuller set of those repeats, about one in nine distances between the minima, and one in seven Huang–Rhys factors, moved by 10% or more. Searching 26 crossings in all coordinates changed their barriers by about 20% of their mean, and lowered 5 by over 0.1 eV. In a small cell, VASP's HSE06 repeated 172 sums of the two relaxation energies to 0.3% of their mean in the wider gaps, and to 0.5% in the narrower. In one more it ended in another electronic state, and was 55% higher. A barrier that rests on an extended curve is rough. Searching 47 defects again, with three times the random moves, found a state that was over 0.1 eV lower at 5 of their 154 stable charges (3%), all in oxides.", "definitions": "Q is the mass-weighted distance along the straight line from the higher charge's minimum (x = 0) to the lower's (x = 1). A charge's relaxation energy is its energy at the other's structure above its own minimum. Its phonon energy is from the cell's curvature along Q about that minimum, and its Huang–Rhys factor counts the phonons in its relaxation. A barrier on the curves is the least classical energy at which the two states meet, with the carrier at its band's edge. Tunnelling or a crossing off the line can make a real activation energy far lower, and a repulsive centre's field adds to it. Marcus's is (released − λ)²/4λ, for the mean relaxation energy λ, where the two are within twofold. A capture is inverted if it releases more than the final charge's relaxation energy. Light's energies are vertical ones, between the level and that band's edge. They're given where they lie in the gap and both charges keep the carrier on the defect, and don't show that it glows. A width is at half height, for a Gaussian. It takes one vibration along the line for all those in the cell, and so is narrower than they would give wherever soft and stiff ones both take part. A cross-section is for direct capture by many phonons alone, into one final structure, and is the coefficient over √(3kT/m), with the density-of-states mass. It leaves out capture through excited or hydrogen-like states, other vibrations, Auger capture and light, so a real one can be far larger. The carrier is taken to be in its band, though many oxides trap holes by themselves. A host's atom between the sites, with an empty site beside it, has sometimes just swung aside by about 1 Å, with its bonds whole. A small v is a vacancy.", "notes_with_values_in_HSE06_unless_they_name_another_method": ["In this host HSE06 traps a hole with no defect, about 0.11 eV from its band's edge. So a defect binds one only by as much as its level is deeper than that.", "Some of these results are doubtful; see the notes after them."], "band_gap_eV": {"HSE06": 5.72, "DD-r²SCAN": 6.58, "HISS": 6.58, "r²SCAN": 4.59}, "level_above_valence_band_eV": {"HSE06": 3.26, "DD-r²SCAN": 3.69, "HISS": 3.85, "r²SCAN": 2.49}, "distance_between_the_minima_u½Å": {"HSE06": 1.93, "DD-r²SCAN": 1.94, "HISS": 1.91, "r²SCAN": 1.98}, "longest_move_of_an_atom_Å": {"HSE06": 0.09, "DD-r²SCAN": 0.09, "HISS": 0.09, "r²SCAN": 0.09}, "part_of_each_relaxation_energy_from_ions_beyond_the_cell_eV": 0.28, "states": [{"charge": 4, "net_spin_μB": 0, "structure_in_HSE06": "One Hf lies between the sites, with 7 O at 1.97 to 2.43 Å and 1 Hf at 2.67 Å.", "relaxation_energy_eV": {"HSE06": 0.84, "DD-r²SCAN": 0.88, "HISS": 0.9, "r²SCAN": 0.8}, "phonon_energy_meV": {"HSE06": 35, "DD-r²SCAN": 37, "HISS": 38, "r²SCAN": 33}, "Huang_Rhys_factor": {"HSE06": 19.0, "DD-r²SCAN": 20.0, "HISS": 20.0, "r²SCAN": 19.0}}, {"charge": 3, "net_spin_μB": 1, "structure_in_HSE06": "One Hf lies between the sites, with 7 O at 2.02 to 2.39 Å and 1 Hf at 2.57 Å.", "relaxation_energy_eV": {"HSE06": 0.84, "DD-r²SCAN": 0.89, "HISS": 0.91, "r²SCAN": 0.8}, "phonon_energy_meV": {"HSE06": 36, "DD-r²SCAN": 37, "HISS": 38, "r²SCAN": 34}, "Huang_Rhys_factor": {"HSE06": 19.0, "DD-r²SCAN": 20.0, "HISS": 20.0, "r²SCAN": 19.0}}], "electron_capture": {"reaction": "Hf_i(+4) + e⁻ → Hf_i(+3)", "centre": "attractive", "energy_released_eV": {"HSE06": 2.46, "DD-r²SCAN": 2.89, "HISS": 2.73, "r²SCAN": 2.1}, "barrier_rests_on_an_extended_curve_in": "HSE06, DD-r²SCAN and r²SCAN", "Marcus's_barrier_eV": {"HSE06": 0.79, "DD-r²SCAN": 1.14, "HISS": 0.92, "r²SCAN": 0.53}, "emitted_light_eV": {"HSE06": 1.62, "DD-r²SCAN": 2.0, "HISS": 1.82, "r²SCAN": 1.3}, "its_width_at_0_K_eV": {"HSE06": 0.49, "DD-r²SCAN": 0.5, "HISS": 0.51, "r²SCAN": 0.47}, "absorbed_light_that_frees_the_carrier_eV": {"HSE06": 3.3, "DD-r²SCAN": 3.77, "HISS": 3.63, "r²SCAN": 2.9}, "doubts_on_the_cross_section": "An attractive centre often captures much faster through its hydrogen-like states.", "direct_multiphonon_cross_section_at_300_K_cm²": {"HSE06": 6.3e-21, "DD-r²SCAN": 1.4e-23, "HISS": 5.3e-22, "r²SCAN": 6.6e-19}, "its_range_among_the_hybrids_in_decades": 2.7, "in_HSE06": {"coupling_eV_per_u½Å": 0.012, "coupling_taken_at": "Hf_i(+3)", "Sommerfeld_factor_at_300_K": 42.0, "coefficient_at_300_K_cm³_per_s": 5.9e-14, "cross_section_cm²": {"150 K": 1.6e-21, "450 K": 4.3e-20}, "its_activation_energy_near_300_K_eV": 0.1}}, "hole_capture": {"reaction": "Hf_i(+3) + h⁺ → Hf_i(+4)", "centre": "repulsive", "energy_released_eV": {"HSE06": 3.26, "DD-r²SCAN": 3.69, "HISS": 3.85, "r²SCAN": 2.49}, "barrier_on_the_curves_eV": {"DD-r²SCAN": "over 2.5", "HISS": "over 2.5"}, "Marcus's_barrier_eV": {"HSE06": 1.75, "DD-r²SCAN": 2.21, "HISS": 2.4, "r²SCAN": 0.89}, "emitted_light_eV": {"HSE06": 2.42, "DD-r²SCAN": 2.81, "HISS": 2.95, "r²SCAN": 1.69}, "its_width_at_0_K_eV": {"HSE06": 0.49, "DD-r²SCAN": 0.5, "HISS": 0.51, "r²SCAN": 0.47}, "absorbed_light_that_frees_the_carrier_eV": {"HSE06": 4.1, "DD-r²SCAN": 4.58, "HISS": 4.76, "r²SCAN": 3.29}, "doubts_on_the_cross_section": "In HSE06 the capture releases over three times its relaxation energy, where one vibration gives far too little, and other routes usually take over. A point charge overstates the repulsion of so heavy or weakly screened a carrier.", "direct_multiphonon_cross_section_at_300_K_cm²": {"HSE06": "under 1e-24", "DD-r²SCAN": "under 1e-24", "HISS": "under 1e-24", "r²SCAN": "under 1e-24"}, "in_HSE06": {"coupling_eV_per_u½Å": 0.0042, "coupling_taken_at": "Hf_i(+4)", "Sommerfeld_factor_at_300_K": 6.2e-08}}, "agreement_between_methods": {"the_level_lies": {"in the gap's upper half": "HSE06, DD-r²SCAN, HISS and r²SCAN"}, "the_lower_barrier_on_the_curves_is": {"the electron's": "HSE06, DD-r²SCAN, HISS and r²SCAN"}, "the_electron's_capture_is": {"inverted": "HSE06, DD-r²SCAN, HISS and r²SCAN"}, "the_hole's_capture_is": {"inverted": "HSE06, DD-r²SCAN, HISS and r²SCAN"}, "range_of_λ_among_the_hybrids_as_percent_of_its_mean": 7}, "atoms_in_HSE06": {"orbital_that_takes_the_carrier": "By Löwdin's projections at x = 0.5 and one k-point, which can make like atoms differ, it has 36% on Hf1 (mostly d) and 31% on Hf2 (mostly d), and 1% on the half of the atoms that is furthest from the defect.", "bonds_and_near_distances_that_change_most_Å_from_+4_to_+3": ["Hf1–Hf2 2.672 → 2.565", "O3–Hf3 2.423 → 2.342", "Hf2–O8 1.966 → 2.028", "Hf1–O1 1.966 → 2.023", "Hf1–O2 1.983 → 2.038", "O2–Hf4 2.238 → 2.185"], "columns": "atom | place at x = 0, in Å from the defect's middle | move to x = 1, in Å | moments at x = 0 and 1, in μB | Bader charges likewise", "nearest_atoms": ["Hf1 | 0.00 0.00 0.00 | -0.03 -0.03 0.03 | 0.00 0.37 | 2.56 2.30", "O1 | 1.18 1.48 -0.52 | 0.00 0.02 0.01 | 0.00 0.02 | -1.35 -1.37", "O2 | 0.69 -1.13 -1.47 | 0.01 -0.05 -0.02 | 0.00 0.03 | -1.36 -1.38", "O3 | -1.62 1.08 0.63 | -0.03 0.06 -0.05 | 0.00 0.02 | -1.39 -1.40", "O4 | 0.17 -1.78 1.07 | 0.01 -0.07 0.01 | 0.00 0.02 | -1.37 -1.37", "O5 | 0.65 0.59 1.95 | 0.00 0.01 0.03 | 0.00 0.01 | -1.39 -1.39", "O6 | -1.05 0.92 -1.81 | 0.00 0.00 -0.04 | 0.00 0.00 | -1.42 -1.42", "O7 | -2.01 -1.35 0.21 | -0.01 0.01 0.01 | 0.00 0.01 | -1.41 -1.41", "Hf2 | -1.30 -0.47 2.29 | 0.03 0.02 -0.05 | 0.00 0.31 | 2.67 2.47", "Hf3 | -0.64 2.79 -0.79 | 0.00 -0.02 0.01 | 0.00 0.01 | 2.72 2.72", "Hf4 | -0.66 -2.79 -0.80 | 0.03 0.02 0.00 | 0.00 0.04 | 2.75 2.74", "O8 | -2.73 -1.66 2.94 | -0.01 0.00 0.00 | 0.00 0.02 | -1.37 -1.40"]}, "curves_in_HSE06": {"columns": "x | Q in u½Å | the cell's energy in eV above its own minimum, of Hf_i(+4) | of Hf_i(+3). Brackets mark a point that the curve leaves out, as one charge's electrons are changing their state there or before it, and a dash one that wasn't obtained.", "points": ["-2.14 | -4.11 | 2.604 | –", "-1.57 | -3.03 | 1.403 | (3.178)", "-1.03 | -1.99 | 0.602 | (2.159)", "-0.50 | -0.97 | 0.141 | 1.226", "0.00 | 0.00 | 0.000 | 0.555", "0.25 | 0.48 | 0.035 | 0.314", "0.50 | 0.96 | 0.139 | 0.140", "0.75 | 1.44 | 0.312 | 0.035", "1.00 | 1.93 | 0.554 | 0.000", "1.50 | 2.89 | 1.239 | 0.142", "2.02 | 3.90 | 2.247 | 0.603", "2.56 | 4.92 | 3.568 | 1.402", "3.11 | 5.99 | 5.266 | 2.603"]}, "host_crystal": {"primitive_cell_Å": ["5.1136 0.0000 -0.0068", "0.0000 5.1816 0.0000", "-0.8647 0.0000 5.2237"], "supercell_matrix": [[-1, 2, -1], [1, 2, 1], [2, -1, -1]], "nearest_image_Å": 12.4, "means_over_directions_in_r²SCAN": {"optical_permittivity": 4.55, "static_permittivity": 17.6, "mean_longitudinal_optical_phonon_meV": 83}, "masses_of_one_band_and_valley_in_HSE06": {"electron": {"density_of_states": 1.6, "harmonic_mean": 1.3}, "hole": {"density_of_states": 3.1, "harmonic_mean": 2.7}}}, "notes_on_the_results": {"notes_with_values_in_HSE06_unless_they_name_another_method": ["In HSE06, DD-r²SCAN and HISS the charge correction of Hf_i(+4) is large or fits poorly, so the level is less sure."]}, "run_times": ["HSE06 relaxation and search for lower electronic states in our DFT code, 3 runs (145 atoms): 29 to 39 s each on one H200.", "HSE06 in our DFT code: both charges' relaxations, the points of both curves, and the searches for lower electronic states (145 atoms): 225 s on one H200.", "HSE06 relaxation of the perfect supercell, and band edges in the primitive cell, in our DFT code (144 atoms): 19 s on one H200.", "HSE06 electron–phonon couplings with the band edges in our DFT code (145 atoms): 154 s on one H200.", "DD-r²SCAN in our DFT code: both charges' relaxations, the points of both curves, and the searches for lower electronic states (145 atoms): 274 s on one H200.", "DD-r²SCAN relaxation of the perfect supercell, and band edges in the primitive cell, in our DFT code (144 atoms): 17 s on one H200.", "HISS in our DFT code: both charges' relaxations, the points of both curves, and the searches for lower electronic states (145 atoms): 278 s on one H200.", "HISS relaxation of the perfect supercell, and band edges in the primitive cell, in our DFT code (144 atoms): 49 s on one H200.", "r²SCAN in our DFT code: both charges' relaxations, the points of both curves, and the searches for lower electronic states (145 atoms): 1,559 s on 32 vCPUs (Intel Xeon).", "r²SCAN relaxation of the perfect supercell, and band edges in the primitive cell, in our DFT code (144 atoms): 20 s on 32 vCPUs (AMD EPYC)."]}